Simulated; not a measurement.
{"material": "amorphous SiO₂/largely crystalline HfO₂ with an oxide layer of 75% Ti and 25% C", "family": "dipole layers between amorphous silica and largely crystalline hafnia", "design": {"dopant": "Ti", "codopant": "C", "share": 25}, "added_cations_1e14_per_cm2": {"C": 1.81, "Ti": 5.44}, "method": "Learned potentials made this structure. NEP89 quenched the two films, and PET-MAD relaxed them, and then, with every mass set to 25 u, melted the middle of the stack at 5000 K, held it at 3200 K for 4.5 ps, cooled it to 1400 K in 9 ps and then to 100 K, and relaxed it. r²SCAN at 500 eV (PAW, Γ point, dipole correction) then relaxed it for up to 12 steps, towards 0.12 eV/Å. Atoms tagged 0 stayed where the potentials put them, and those tagged 2 moved as one body. The undoped stacks' and crystalline oxides' values were calculated beforehand in the DFT code, with the same PAW files. A threshold shift is the vacuum step of a blank, which is the same stack with a layer of HfO₂, less this stack's. In trials with C alone, no chain of bonds joined the silica to the hafnia in 12 of 16 cells. The shift of such a cell is that of two separate faces with the oxide between them, and not of a bonded gate stack. About half of the carbon was free CO₂.", "check_against_measurements": "This method missed its check: for six elements, differences between mean shifts were 0.32 V off, where 0.25 was allowed and predicting no change gives 0.44. That supports a large change's direction, and not its size. The other quantities are unchecked. No measured shift was compared for C. Measured with Ti alone, in other stacks: about +0.25 V for 1 nm of its oxide (Maeng et al., Applied Physics Letters 96, 082905, 2010).", "limits": "There is no silicon channel, gate metal or fixed charge, and the layer was put at the interface by hand. The potentials have no explicit long-range electrostatics. PET-MAD's energies favour large dipoles more than r²SCAN's do, so it probably exaggerates differences between layers. The slab's free faces can set its gap. The melt's height is fixed by an assumed volume for each oxide, which the added thickness mostly repeats.", "note": "This is one small glass. Its step scatters from glass to glass by 0.6 to 1.2 V, depending on the layer, so only the mean of many is a prediction. A state's shares are as the DFT code divides it among the atoms, and another division would give other shares.", "zero_of_the_shifts": "The blank only adds HfO₂ to HfO₂, which should shift nothing, yet its vacuum step lies 0.26 ± 0.05 V from that of the stack with no layer, for an unknown cause. So the zero of these shifts is unsure by about that much, and those from the blank were mostly more negative than the measured ones. This layer's mean shift is negative from the blank and positive from the stack with no layer, so the calculation doesn't show which way it moves a threshold.", "threshold_shift_of_all_cells_V": {"mean": -0.143, "standard_error": 0.059, "cells": 124, "mean_from_the_stack_with_no_layer": 0.131}, "r2SCAN": {"vacuum_step_hafnia_less_silica_eV": -0.133, "slab_gap_eV": 2.732, "highest_filled_state_shares": {"O": 0.94, "Si": 0.0, "Hf": 0.05, "Ti": 0.01, "C": 0.0}, "lowest_empty_state_shares": {"O": 0.18, "Si": 0.0, "Hf": 0.01, "Ti": 0.8, "C": 0.01}, "threshold_shift_V": -1.562, "largest_force_left_eV_per_angstrom": 0.352, "dopants": {"C": {"effective_coordination_number": 2.48, "oxygen_bond_angstrom": 1.222, "share_of_its_oxygens_on_Si": 0.0, "share_of_its_oxygens_on_Hf": 0.0}, "Ti": {"effective_coordination_number": 4.45, "oxygen_bond_angstrom": 1.893, "share_of_its_oxygens_on_Si": 0.0, "share_of_its_oxygens_on_Hf": 0.62}}, "Si_O_Si_bridges": 48, "oxygens_on_one_Si": 0, "O_O_bonds": 0}, "structure_from_the_learned_potentials": {"cell_angstrom": [10.5, 10.5, 29.0], "elements": "O O O O O Si Si O O O O O O O Si O O Si O O O Si Si Si Si O O Si O O O Si O Si O O O O O O O Si O O O Si O Si O O Si Si O O Si O Si O O Si Si O O O Si O Si O O Si O Si O O O O Hf Hf O Hf Hf O O O O O O O O Hf O O Hf Hf O Hf O Hf Hf O O O Hf O Hf Hf O Hf O Hf O O O O Hf O Hf Hf O Hf O Hf O Hf O O O O O O O O O O O O O O O Hf Hf Hf O O O Ti O C O O O Ti O Ti O Ti O O Ti O O O O O O O Ti C", "tags": "000100001100000111100001011101001111100100100110101111101101001110011110211212212211111222212122211111211222112122121222111211122212112221212112111111111111111111111111", "positions_angstrom": [[8.595, 2.858, 5.086], [7.49, 2.323, 7.397], [4.572, 2.184, 7.681], [4.36, 6.36, 11.965], [8.938, 7.068, 8.338], [7.246, 3.088, 5.988], [4.482, 1.883, 6.092], [7.182, 4.684, 6.27], [7.812, 3.057, 11.636], [4.915, 0.035, 9.226], [0.291, 10.341, 7.751], [3.583, 8.041, 5.635], [9.866, 8.601, 6.045], [5.073, 6.066, 6.199], [10.054, 2.414, 5.689], [9.986, 4.627, 11.418], [1.857, 5.598, 11.939], [4.883, 1.646, 9.148], [2.86, 1.033, 12.355], [5.875, 2.416, 5.408], [7.478, 7.368, 6.236], [3.532, 6.531, 6.239], [8.811, 2.454, 8.319], [4.492, 7.962, 11.7], [6.568, 6.095, 6.773], [8.766, 3.739, 9.26], [2.479, 10.026, 10.246], [3.842, 2.207, 11.812], [2.935, 6.519, 7.759], [3.392, 4.964, 9.878], [10.207, 0.818, 5.351], [3.209, 9.513, 6.222], [3.617, 3.742, 12.248], [10.132, 8.819, 11.546], [0.818, 9.684, 12.264], [6.88, 1.082, 15.134], [9.002, 1.15, 9.25], [2.65, 5.409, 5.425], [6.499, 6.269, 8.394], [6.26, 2.175, 9.82], [4.184, 0.282, 5.847], [2.167, 3.931, 5.966], [0.968, 5.716, 9.461], [8.343, 9.506, 7.864], [10.048, 2.59, 7.299], [7.67, 6.816, 9.39], [3.761, 2.151, 10.203], [9.527, 10.202, 8.761], [7.811, 5.695, 10.57], [0.786, 3.398, 5.263], [3.345, 5.172, 11.502], [2.359, 10.038, 11.872], [9.971, 9.393, 10.053], [4.286, 8.168, 10.081], [0.541, 5.806, 11.039], [2.064, 4.099, 7.6], [3.689, 9.471, 9.315], [3.341, 8.864, 12.432], [1.741, 9.798, 5.627], [8.557, 4.254, 10.764], [8.673, 8.107, 7.069], [3.147, 9.31, 7.825], [10.468, 7.256, 11.413], [5.924, 8.555, 12.207], [7.271, 9.123, 11.502], [3.262, 2.797, 5.561], [2.335, 5.307, 8.671], [7.346, 8.237, 10.125], [7.182, 0.267, 11.385], [6.778, 1.829, 11.314], [8.685, 8.923, 12.292], [0.245, 10.005, 6.161], [3.908, 2.749, 23.847], [7.625, 6.544, 19.452], [0.531, 2.293, 13.967], [1.466, 2.748, 23.907], [8.832, 0.982, 19.675], [2.615, 4.498, 23.482], [9.116, 7.997, 21.893], [1.049, 9.704, 18.799], [0.027, 6.247, 22.383], [9.156, 9.753, 23.843], [4.344, 6.057, 16.32], [4.997, 6.214, 20.195], [2.173, 4.494, 18.021], [4.984, 9.718, 20.269], [2.166, 2.538, 16.343], [9.156, 2.752, 23.846], [6.714, 2.75, 23.9], [2.614, 0.997, 23.481], [6.395, 1.0, 22.082], [7.846, 9.778, 19.572], [7.861, 4.499, 23.474], [3.524, 4.468, 19.79], [1.466, 9.746, 23.906], [0.029, 2.749, 22.377], [9.118, 1.006, 21.889], [1.155, 2.504, 18.181], [3.808, 0.896, 19.72], [10.26, 9.792, 20.34], [10.385, 0.844, 18.316], [2.378, 4.616, 14.933], [2.615, 7.996, 23.483], [7.695, 2.671, 20.088], [1.046, 6.362, 18.458], [5.277, 6.25, 22.373], [6.391, 4.5, 22.083], [7.862, 7.999, 23.475], [4.991, 2.746, 20.293], [8.638, 4.963, 16.419], [3.868, 1.0, 21.895], [2.462, 6.21, 19.926], [6.715, 6.25, 23.899], [3.908, 9.752, 23.853], [8.836, 8.089, 19.815], [3.866, 8.004, 21.896], [3.837, 8.047, 19.837], [7.864, 1.0, 23.473], [1.143, 0.999, 22.091], [0.03, 9.747, 22.376], [10.195, 6.208, 20.275], [8.899, 4.551, 19.73], [2.362, 0.644, 17.945], [5.277, 2.749, 22.374], [2.512, 2.602, 19.726], [1.788, 6.699, 16.564], [10.266, 3.0, 19.862], [1.141, 4.5, 22.096], [1.468, 6.247, 23.914], [3.911, 6.25, 23.85], [10.292, 8.086, 18.38], [6.716, 9.75, 23.901], [4.881, 4.372, 18.246], [2.48, 9.807, 20.166], [9.112, 4.506, 21.89], [3.864, 4.504, 21.893], [9.156, 6.249, 23.854], [5.882, 8.735, 15.312], [1.143, 7.994, 22.094], [6.232, 2.72, 18.649], [5.277, 9.75, 22.377], [6.079, 6.14, 18.117], [7.833, 1.572, 17.776], [6.393, 8.001, 22.084], [7.708, 3.413, 15.507], [3.297, 7.641, 16.709], [9.565, 0.848, 14.818], [0.264, 1.18, 14.578], [10.083, 5.059, 14.996], [4.911, 3.434, 15.641], [4.128, 1.053, 14.839], [3.486, 4.449, 16.329], [5.448, 1.976, 12.383], [8.371, 1.843, 16.057], [4.978, 1.27, 18.148], [2.798, 0.619, 16.006], [2.383, 8.156, 18.351], [1.211, 0.395, 14.942], [0.778, 3.754, 15.188], [10.113, 2.957, 16.573], [7.482, 4.338, 18.158], [3.076, 9.323, 15.995], [4.845, 7.784, 18.061], [9.922, 5.173, 18.003], [7.315, 6.392, 16.57], [7.842, 9.263, 16.433], [5.534, 2.102, 14.63], [6.861, 8.994, 15.875]]}, "structure_after_r2SCAN": {"cell_angstrom": [10.5, 10.5, 29.0], "elements": "O O O O O Si Si O O O O O O O Si O O Si O O O Si Si Si Si O O Si O O O Si O Si O O O O O O O Si O O O Si O Si O O Si Si O O Si O Si O O Si Si O O O Si O Si O O Si O Si O O O O Hf Hf O Hf Hf O O O O O O O O Hf O O Hf Hf O Hf O Hf Hf O O O Hf O Hf Hf O Hf O Hf O O O O Hf O Hf Hf O Hf O Hf O Hf O O O O O O O O O O O O O O O Hf Hf Hf O O O Ti O C O O O Ti O Ti O Ti O O Ti O O O O O O O Ti C", "tags": "000100001100000111100001011101001111100100100110101111101101001110011110211212212211111222212122211111211222112122121222111211122212112221212112111111111111111111111111", "positions_angstrom": [[8.595, 2.858, 5.086], [7.49, 2.323, 7.397], [4.572, 2.184, 7.681], [4.386, 6.321, 11.948], [8.938, 7.068, 8.338], [7.246, 3.088, 5.988], [4.482, 1.883, 6.092], [7.182, 4.684, 6.27], [7.842, 3.043, 11.596], [4.91, 0.025, 9.229], [0.291, 10.341, 7.751], [3.583, 8.041, 5.635], [9.866, 8.601, 6.045], [5.073, 6.066, 6.199], [10.054, 2.414, 5.689], [10.014, 4.62, 11.385], [1.863, 5.646, 11.897], [4.879, 1.639, 9.15], [2.883, 0.984, 12.326], [5.875, 2.416, 5.408], [7.478, 7.368, 6.236], [3.532, 6.531, 6.239], [8.811, 2.454, 8.319], [4.5, 7.926, 11.683], [6.568, 6.095, 6.773], [8.776, 3.754, 9.235], [2.472, 9.976, 10.244], [3.835, 2.188, 11.816], [2.935, 6.519, 7.759], [3.385, 4.947, 9.869], [10.207, 0.818, 5.351], [3.209, 9.513, 6.222], [3.571, 3.725, 12.242], [10.123, 8.822, 11.551], [0.828, 9.649, 12.273], [6.834, 1.187, 14.83], [9.001, 1.151, 9.242], [2.65, 5.409, 5.425], [6.499, 6.269, 8.394], [6.276, 2.168, 9.774], [4.184, 0.282, 5.847], [2.167, 3.931, 5.966], [0.964, 5.734, 9.434], [8.343, 9.506, 7.864], [10.048, 2.59, 7.299], [7.673, 6.816, 9.391], [3.76, 2.143, 10.201], [9.527, 10.202, 8.761], [7.824, 5.692, 10.562], [0.786, 3.398, 5.263], [3.337, 5.159, 11.496], [2.366, 9.996, 11.873], [9.972, 9.415, 10.06], [4.291, 8.14, 10.064], [0.54, 5.825, 11.012], [2.064, 4.099, 7.6], [3.692, 9.452, 9.318], [3.34, 8.807, 12.419], [1.741, 9.798, 5.627], [8.578, 4.254, 10.748], [8.673, 8.107, 7.069], [3.147, 9.31, 7.825], [10.426, 7.257, 11.365], [5.928, 8.524, 12.169], [7.268, 9.123, 11.489], [3.262, 2.797, 5.561], [2.335, 5.307, 8.671], [7.358, 8.239, 10.109], [7.16, 0.262, 11.35], [6.79, 1.831, 11.27], [8.675, 8.932, 12.286], [0.245, 10.005, 6.161], [3.487, 3.074, 23.461], [7.24, 6.848, 18.973], [0.454, 2.406, 13.871], [1.045, 3.073, 23.522], [8.41, 1.266, 19.321], [2.195, 4.823, 23.096], [8.695, 8.322, 21.508], [0.653, 10.033, 18.444], [-0.394, 6.572, 21.998], [8.736, 10.078, 23.458], [4.038, 6.37, 16.034], [4.571, 6.522, 19.835], [1.776, 4.883, 17.681], [4.571, 10.092, 19.849], [2.101, 2.949, 16.183], [8.735, 3.077, 23.46], [6.294, 3.075, 23.515], [2.194, 1.322, 23.095], [5.974, 1.325, 21.697], [7.433, 10.071, 19.209], [7.441, 4.824, 23.089], [3.1, 4.881, 19.441], [1.045, 10.071, 23.52], [-0.392, 3.074, 21.992], [8.697, 1.331, 21.504], [0.798, 2.847, 17.902], [3.346, 1.214, 19.395], [9.837, 10.1, 19.955], [9.966, 1.181, 17.968], [2.189, 4.894, 14.641], [2.194, 8.321, 23.098], [7.285, 2.991, 19.648], [0.681, 6.721, 18.009], [4.856, 6.575, 21.988], [5.97, 4.825, 21.698], [7.441, 8.324, 23.09], [4.644, 2.938, 19.851], [8.338, 5.154, 15.984], [3.447, 1.325, 21.51], [2.037, 6.608, 19.543], [6.294, 6.575, 23.513], [3.487, 10.077, 23.467], [8.454, 8.383, 19.42], [3.446, 8.329, 21.511], [3.47, 8.369, 19.458], [7.444, 1.325, 23.087], [0.723, 1.324, 21.706], [-0.39, 10.072, 21.991], [9.768, 6.536, 19.881], [8.499, 4.883, 19.328], [1.94, 1.022, 17.765], [4.857, 3.074, 21.989], [2.133, 2.998, 19.445], [1.474, 7.164, 16.14], [9.888, 3.365, 19.486], [0.721, 4.825, 21.71], [1.047, 6.572, 23.528], [3.49, 6.575, 23.464], [9.922, 8.415, 17.994], [6.295, 10.075, 23.516], [4.485, 4.681, 17.932], [2.048, 10.115, 19.861], [8.692, 4.831, 21.505], [3.443, 4.829, 21.508], [8.736, 6.574, 23.469], [5.813, 8.985, 14.953], [0.722, 8.319, 21.709], [5.82, 3.01, 18.185], [4.856, 10.076, 21.992], [5.72, 6.405, 17.611], [7.417, 1.804, 17.409], [5.972, 8.326, 21.699], [7.486, 3.5, 15.081], [3.042, 8.012, 16.362], [9.6, 0.917, 14.829], [0.305, 1.316, 14.6], [9.838, 5.225, 14.602], [4.899, 3.778, 15.568], [4.134, 1.558, 14.599], [3.294, 4.642, 16.053], [5.47, 2.056, 12.295], [8.245, 1.955, 15.791], [4.362, 1.619, 17.514], [3.095, 1.089, 16.099], [2.058, 8.539, 17.963], [1.289, 0.69, 15.052], [0.606, 4.001, 14.898], [9.882, 3.259, 16.278], [7.092, 4.585, 17.708], [3.237, 9.802, 15.87], [4.548, 8.09, 17.726], [9.523, 5.532, 17.587], [6.982, 6.557, 16.062], [7.671, 9.379, 16.29], [5.64, 2.478, 14.47], [6.74, 9.178, 15.62]]}, "run_times": ["melt and quench of 2 cells with the learned potential PET-MAD, 64 runs (168 atoms): 2,254 to 6,858 s each on 4 vCPUs (AMD EPYC, Intel Xeon).", "r²SCAN relaxation, 124 runs (168 atoms): 97 to 1,110 s each on 16 vCPUs (AMD EPYC, Intel Xeon).", "HSE06 single point, 4 runs (168 atoms): 434 to 783 s each on 16 vCPUs (AMD EPYC, Intel Xeon)."]}